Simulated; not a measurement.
{"property": "adsorption energy", "adsorbate": "pyridine", "adsorbate_name": "pyridine", "adsorbate_formula": "C5H5N", "surface": "bare monoclinic HfO₂(001)", "series": ["Adsorption of pyridine on bare HfO₂, changing its form and face", "Adsorption of pyridine on monoclinic HfO₂(001), changing how the surface is ended"], "definition": "The energy of the slab with one adsorbate, less those of the relaxed clean slab and the free adsorbate, so that a negative one means binding. It has no zero-point, thermal or spin–orbit term.", "method": "Plane-wave PAW DFT, with a dipole correction and Gaussian smearing of 0.01 eV, extrapolated to none. r²SCAN+rVV10 relaxed the slabs at a cutoff of 570 eV with the Γ point. rev-vdW-DF2, RPBE-D3, HSE06-D3 and ωB97M-V are self-consistent single points on those structures, at 510 eV (570 for ωB97M-V). D3 is the dftd3 library's, with zero damping for RPBE and Becke–Johnson damping for HSE06. The free adsorbate is in a box, at Γ, relaxed from a conformer that the learned potential OrbMol chose. The DFT code's cutoffs are the middle of a smooth edge, and its single points have its search for lower electronic states. The slab's runs have no spin, and that with the adsorbate was tested for a magnetic state.", "slab": "The slab was cut from the bulk crystal, with 4 trilayers, of which the lowest is held. Its back is bare and relaxed. Its cell has 64 O and 32 Hf, and one adsorbate on one side, which is 0.95 per nm².", "search": "The learned potential PET-MAD with D3 and another learned potential proposed poses from 240 starts and 64 further moves. DFT took a few steps in 10 trials, and went on to relax 2. The search was for the whole molecule, and didn't look for its reactions, whose products may lie much lower. Starts were put in contact, so a barrier may lie between the gas and a structure here.", "known_errors": "Against 25 measured energies of small molecules on bare MgO, TiO₂ and ZnO, r²SCAN+rVV10 passed our check. It missed them by 0.12 eV on average (20% of their mean), always binding too strongly, and changes between like cases by 0.08 eV (23%). The other methods' errors in the energies were 9% in rev-vdW-DF2, 17% in RPBE-D3, 24% in HSE06-D3 and 19% in ωB97M-V. In 76 adsorptions of molecules on silicon and, less often, its oxide and nitride, mostly weak ones, the mean differences from our values corrected to CCSD(T) were 8% (0.05 eV) for r²SCAN+rVV10, 10% for rev-vdW-DF2, 12% for ωB97M-V, 15% for RPBE-D3 and 17% for HSE06-D3. In 70 random cases, two searches that were at least as thorough as this one differed by over 0.05 eV in five (by up to 1.2 eV, or about 50%), and in a sixth only one of them found a minimum with the molecule whole. So a lower structure is missed in a few per cent or more. In 25 cases, 1.3 to 2 times the area moved the energy by 0.02 eV on average (1%), and 0.19 at most. In 27 cases on nine crystalline faces, a slab half as thick again moved it by 0.01 eV on average (1%) and 0.08 at most, but on rutile TiO₂(110) the thickness moved it by up to 0.3 eV (12%).", "notes": ["The energies here count from a higher, metastable form."], "adsorption_energy_eV": {"r²SCAN+rVV10": -2.17, "rev-vdW-DF2": -1.86, "RPBE-D3": -1.71, "HSE06-D3": -2.26, "ωB97M-V": -2.18}, "agreement": "The 5 functionals agree on the sign. They span 0.55 eV, or 25% of r²SCAN+rVV10's value.", "in_r²SCAN+rVV10": {"geometry": {"about": "A bond here is a distance within 0.4 Å of the sum of two covalent radii, or 0.3 Å with H.", "binding": "Its N is bonded to 1 Hf of the surface. Within the slab 1 Hf–O bond opened and 1 Hf–O bond formed.", "bonds_to_the_surface": {"adsorbate N (which had bonds to 2 C) to surface Hf (which had bonds to 5 O)": {"ang": [2.28], "bond_index_ICOBI": [0.43]}}, "height_of_its_lowest_N_over_the_outermost_O_ang": 1.14, "its_most_changed_bonds_free_and_adsorbed_ang": {"C–N": [[1.334, 1.346], [1.334, 1.343]]}, "angles_free_and_adsorbed_deg": {"at its bonded N": [[117.1], [118.9]]}, "largest_move_in_the_slab_but_for_H_ang": {"O": 1.9}, "shortest_distance_to_its_periodic_images_ang": 5.82}, "parts_of_the_energy_eV": {"straining_the_slab": 0.37, "straining_the_adsorbate": 0.03, "between_its_periodic_images_without_the_slab": 0.0, "joining_the_two_in_those_shapes": -2.57}, "rVV10's_term_within_the_whole_eV": -0.39, "bader_charges_e": {"net_on_the_adsorbate's_atoms": 0.09, "at_its_closest_bonds_before_and_after": {"adsorbate N (which had bonds to 2 C)": [-1.24, -1.4], "surface Hf (which had bonds to 5 O)": [2.65, 2.62]}}, "dipole_of_the_free_adsorbate_debye": 2.27, "shift_of_the_vacuum_level_on_adsorption_eV": -1.13, "other_relaxed_structures": [{"binding": "Its N is bonded to 1 Hf of the surface; 1 of its C is bonded to 1 O of the surface; 1 of its C is bonded to 1 Hf of the surface. Within the slab 1 Hf–O bond opened and 1 Hf–O bond formed.", "closest_bonds": ["adsorbate N (which had bonds to 2 C) to surface Hf (which had bonds to 5 O), 2.14 Å", "adsorbate C (which had bonds to 2 C and 1 H) to surface O (which had bonds to 2 Hf), 1.49 Å"], "energy_from_the_same_zero_eV": -1.36}], "structure": {"about": "In Å, from the slab's nearest atom, with z along the outward normal.", "cell_ang": [[10.179, 0.0, 0.0], [0.0, 10.368, 0.0], [0.0, 0.0, 31.0]], "adsorbate": ["C 3.58 2.64 3.13", "C 3.48 3.97 2.76", "C 2.64 4.31 1.71", "N 1.92 3.39 1.04", "C 2.01 2.10 1.41", "C 2.81 1.69 2.45", "H 4.24 2.33 3.93", "H 4.07 4.74 3.24", "H 2.53 5.34 1.41", "H 1.39 1.40 0.86", "H 2.86 0.64 2.71"], "nearest_atoms_of_the_slab": ["O 0.00 0.00 0.00", "Hf 0.94 4.19 -0.86", "O 2.56 0.20 -1.48", "O 5.11 5.44 0.00", "O 2.41 5.24 -1.57", "O 0.50 2.46 -1.82", "O 2.70 7.87 -0.26", "O -0.19 5.42 0.07", "O 4.68 2.64 -0.05", "Hf 3.92 6.54 -1.12", "Hf 1.26 -1.20 -0.94", "Hf -1.13 1.33 -1.13", "Hf 4.40 1.12 -1.21", "O 5.27 -0.29 -0.05"]}}, "orbital_levels_from_the_vacuum_eV": {"about": "A thin slab's edges differ from a thick crystal's, and may be those of either face. An empty level within 1.2 eV of the vacuum is left out.", "r²SCAN+rVV10": {"clean_slab_over_the_whole_zone": {"highest_filled": -7.39, "lowest_empty": -3.16}, "free_adsorbate": {"highest_filled": -6.22, "lowest_empty": -1.66}, "with_the_adsorbate_on_the_mesh": {"highest_filled": -6.26, "lowest_empty": -2.67, "shares_of_those_on_the_adsorbate": [0.01, 0.88]}}, "HSE06": {"clean_slab_over_the_whole_zone": {"highest_filled": -8.09, "lowest_empty": -2.76}, "free_adsorbate": {"highest_filled": -7.09, "lowest_empty": -1.31}, "with_the_adsorbate_on_the_mesh": {"highest_filled": -6.96, "lowest_empty": -2.28, "shares_of_those_on_the_adsorbate": [0.04, 0.88]}}}, "runs_below": "They are those on the slab with its adsorbate, and any that ran out of memory. The references' had like inputs, and are left out with their warnings. The first steps were stopped after six on purpose, which the DFT code can call a failure.", "run_times": ["relaxations with a learned potential, and not DFT (107 atoms): 39 s on one shared H100.", "search for poses with the learned potential PET-MAD-S 1.6.0 and D3 (107 atoms): 1,285 s on 16 vCPUs (AMD EPYC).", "r²SCAN+rVV10 first steps from several poses in the DFT code, 3 runs (107 atoms): 235 to 613 s each on 8 vCPUs (AMD EPYC).", "r²SCAN+rVV10 single point, 2 runs (107 atoms): 436 to 621 s each on 8 vCPUs (AMD EPYC).", "rev-vdW-DF2 and RPBE single points (107 atoms): 75 s on 8 vCPUs (AMD EPYC).", "HSE06 single point (107 atoms): 17 s on one H200.", "ωB97M-V single point (107 atoms): 37 s on one H200."]}